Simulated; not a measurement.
{"formula": "FrAmF6", "space_group": "R-3", "property": "band gap", "method": {"name": "HSE06, without phonons or spin–orbit coupling", "program": "our DFT code", "known_error": "We have no test on such magnets, and in our tests on four magnetic dioxides of actinides HSE06 missed the measured gap by 0.3 eV on average."}, "notes": ["The least direct gap is taken within one spin.", "With americium this gap may depend on the code: in our one test, of its diiodide, VASP's was 0.4 eV narrower than our DFT code's.", "Spin–orbit coupling, which is left out, splits a partly filled f shell, and may change this gap markedly.", "Coordinates of k are in the reciprocal axes of the conventional cell.", "The remaining notes are on the crystal's structure and ground state.", "Nearly all the compounds of Am and Fr from which the hull is built are copies of like elements' compounds, so a missing competing phase is likelier than usual.", "A partly filled 5f shell has several states in r²SCAN, and a calculation can end in one that is up to 0.1 eV per atom above the lowest, with another gap and another ranking of the magnetic orders. In our tests against measurement, r²SCAN bound trivalent americium too weakly, by about 0.8 eV for each Am atom, and tetravalent by 0.4. So it can make americium divalent where it really isn't.", "The ground state's moments on americium are the spins alone, without the orbital moments that spin–orbit coupling brings. In trivalent americium, the usual kind, the orbital moment cancels the spin, so americium may really have no moment.", "r²SCAN puts the filled 5f levels of americium too high and the empty ones too low, so the real gap may be much wider than r²SCAN's, as it was by 1.5 to 2 eV in our tests of three dioxides.", "r²SCAN can choose the wrong magnetic order, or give one to a crystal that really has none."], "caution": "The crystal's structure or ground state is in some doubt; see the notes after the results.", "structure": {"cell": {"a": 8.12, "c": 8.39}, "sites": [["Fr", "3a", 0, 0, 0], ["Am", "3b", 0, 0, 0.5], ["F", "18f", 0.0472, 0.2223, 0.6458]], "relaxed_in": "r²SCAN", "starting_structure": "a guess, made by putting other elements into another crystal's structure, with its cell estimated from like compounds, by learned potentials and a fit to DFT's volumes"}, "values": {"band_gap_eV": 3.84, "gap_type": "indirect", "valence_top_at": "Γ", "conduction_bottom_at": "zone-boundary point k = (0.5, 0, 0.5)", "least_direct_gap_eV": 3.87, "least_direct_gap_at": "zone-boundary point k = (0.5, 0, 0.5)", "band_gap_with_spin_orbit_eV": null}, "ground_state": {"method": "r²SCAN", "program": "our DFT code", "energy_above_hull_meV_per_atom": 0, "band_gap_eV": 1.81, "band_gap_with_spin_orbit_eV": 1.56, "magnetic_order": "ferromagnetic", "kind_of_order_is_decided_in_this_method": false}, "notes_on_the_results": {"notes": ["Both edges belong to the majority spin.", "HSE06 with spin–orbit coupling isn't set up here for magnets. The change that the coupling makes in r²SCAN would leave a gap of 3.59 eV, but what it does to this partly filled shell there needn't hold in HSE06.", "The remaining notes are on the crystal's structure and ground state.", "The magnetic order is undecided, since the lowest states are too close to rank with confidence."]}, "run_times": {"this_property": ["Our DFT code, HSE06 single point with band energies, 2 runs (8 atoms, 54 k-points, bands at 5 k-points, spin-polarised): 5.0 to 6.5 min each on 16 vCPUs (Intel Xeon).", "Our DFT code, PBEsol+U single point, 2 runs (8 atoms, 3×3×3 k-mesh, spin-polarised): 6 to 9 s each on 4 vCPUs (Intel Xeon).", "Our DFT code, PBEsol+U search for the lowest filling of the orbitals (8 atoms, 3×3×3 k-mesh, spin-polarised, light settings): 64 s on 4 vCPUs (Intel Xeon).", "Together these used 3.1 vCPU-hours."]}}